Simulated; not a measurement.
{"formula": "ZnMn5Cl12", "space_group": "C2/m", "property": "magnetic ground state among collinear orders", "method": {"name": "r²SCAN+U+rVV10 (U = 1.7 eV on Mn)", "program": "dft", "known_error": "On oxides and halides with a U in our tests, it told rightly whether a magnet has a net moment or is an antiferromagnet in 158 of 184, missed measured ordered moments by 0.3 μB on average, and gave an order to 10 of 11 that really have none. Its competing phases and elements may have used any of our builds. Put on one zero, their energies agreed within 0.13 meV per atom in nine of ten, but about one magnetic run in fifty ended in another state."}, "notes": ["The moments are spins alone, and a site's is that within a sphere whose radius is about 0.4 of its atom's shortest bond.", "A label such as Mn1 counts that element's sites, in the structure's order.", "In our tests on five chlorides and bromides, the gap in r²SCAN with a U was up to 1.5 eV too narrow."], "caution": "Some of these results are doubtful; see the notes after them.", "values": {"magnetic_order": "ferrimagnetic", "kind_of_order_is_decided_in_this_method": false, "net_moment_μB_per_formula_unit": 5.0, "magnetisation_T": 0.14, "site_moments_μB": {"Mn1": 4.5, "Mn2": -4.5, "Mn3": 4.5, "Cl1": 0.08, "Cl2": -0.05, "Cl3": -0.05, "Cl4": 0.08}, "list_of_orders": [{"order": "the ground state's order (spins opposed in none of the Mn1–Mn3 pairs at 3.66 Å, none of the Mn2–Mn2 pairs at 3.66 Å and all of the Mn1–Mn2 pairs at 6.18 Å)", "energy_meV_per_magnetic_atom": -0.4}, {"order": "spins opposed in none of the Mn1–Mn3 pairs at 3.66 Å, none of the Mn2–Mn2 pairs at 3.66 Å and half of the Mn1–Mn2 pairs at 6.18 Å", "energy_meV_per_magnetic_atom": -0.2}, {"order": "spins opposed in 1/3 of the Mn1–Mn3 pairs at 3.66 Å, 1/3 of the Mn2–Mn2 pairs at 3.66 Å and none of the Mn1–Mn2 pairs at 6.18 Å", "energy_meV_per_magnetic_atom": -0.2}, {"order": "parallel spins", "energy_meV_per_magnetic_atom": 0}, {"order": "spins opposed in all of the Mn1–Mn3 pairs at 3.66 Å, none of the Mn2–Mn2 pairs at 3.66 Å and none of the Mn1–Mn2 pairs at 6.18 Å", "energy_meV_per_magnetic_atom": 0.4}]}, "structure": {"cell": {"a": 6.347, "b": 10.994, "c": 11.812, "beta": 79.68}, "sites": [["Zn", "2a", 0, 0, 0], ["Mn", "2d", 0, 0.5, 0.5], ["Mn", "4g", 0, 0.3333, 0], ["Mn", "4h", 0, 0.1667, 0.5], ["Cl", "4i", 0.2072, 0, 0.3793], ["Cl", "4i", 0.3635, 0, 0.8821], ["Cl", "8j", 0.1228, 0.1621, 0.1179], ["Cl", "8j", 0.2068, 0.3332, 0.3792]], "relaxed_in": "r²SCAN+U+rVV10 (U = 1.7 eV on Mn)", "starting_structure": "a guess, made by putting other elements into another crystal's structure, and relaxing or resizing it with learned potentials"}, "ground_state": {"method": "r²SCAN+U+rVV10", "program": "dft", "energy_above_hull_meV_per_atom": 5}, "notes_on_the_results": {"notes": ["By their coarse meshes of k-points, the list's energies can be several meV off.", "The lowest orders that were compared lie within 1 meV per magnetic atom of each other, so in this method the crystal would order only below about 10 K, if at all, unless other pairs of spins couple more strongly.", "The magnetic order is undecided, since the lowest states are too close to rank with confidence. One of them has opposed spins and no net moment, and the values are for another. Spins are parallel out to 3.66 Å, and opposed in all of the Mn1–Mn2 pairs at 6.18 Å and in all of the Mn2–Mn3 pairs at 6.18 Å.", "This is the lowest state found from 34 collinear starts. The list's distances and energies, per Mn, are from rougher runs with fewer k-points, on the structure relaxed from parallel spins. With the full k-points, and relaxed only where that promised a gain, this state lies 0.4 meV per Mn below parallel spins. Relaxing this order promised next to no gain, so its structure is the one to which the parallel start relaxed. The gap depends on the order: in r²SCAN+U+rVV10 and on the same k-points, another state, with opposed spins and no net moment, has a gap that is 0.40 eV wider. In the rougher runs, an opposed order at +0.5 meV per Mn has a gap in r²SCAN+U+rVV10 that is 0.47 eV wider than parallel spins'. The list leaves out further states, from −0.2 up."]}}